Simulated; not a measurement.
{"formula": "NaGaH4", "space_group": "Cmcm", "property": "elastic stiffness", "method": {"name": "r²SCAN, from the stresses under strains of about 1% with the atoms relaxed, at 0 K", "program": "dft", "known_error": "In our tests of r²SCAN on semiconductors and insulators without moments, the bulk modulus was typically 6% from the measured one (167 crystals), and the shear modulus 4%, mostly too high (57)."}, "notes": ["The constants are the independent ones, in Voigt's notation, with x along a and y in the plane of a and b.", "The first three moduli are a polycrystal's, as Hill's means of Reuss's and Voigt's bounds, and they give the sound speeds and the Debye temperature. The hydrostatic bulk modulus is a single crystal's, in the limit of zero pressure. The minimum conductivity is Cahill's estimate of what vibrations alone would carry in the same solid fully disordered, at high temperature, and isn't the crystal's.", "An elastically stable crystal can still have unstable vibrations.", "The remaining notes are on the crystal's structure and ground state.", "The gap in r²SCAN is typically 20 to 30% too narrow, by our tests."], "caution": "Some of these results are doubtful; see the notes after them.", "structure": {"cell": {"a": 6.988, "b": 6.335, "c": 7.046}, "sites": [["Na", "4c", 0, 0.1545, 0.25], ["Ga", "4c", 0, 0.6572, 0.25], ["H", "8f", 0, 0.1924, 0.5709], ["H", "8g", 0.183, 0.51, 0.25]], "relaxed_in": "r²SCAN", "starting_structure": "a measured one from the Crystallography Open Database"}, "values": {"bulk_modulus_GPa": 15.7, "shear_modulus_GPa": 8.7, "young_modulus_GPa": 22.0, "poisson_ratio": 0.27, "elastically_stable": true, "elastic_constants_GPa": {"C11": 31.8, "C12": 7.6, "C13": 2.9, "C22": 33.5, "C23": 8.3, "C33": 38.7, "C44": 10.2, "C55": 3.1, "C66": 8.9}, "density_g_per_cm3": 2.06, "hydrostatic_bulk_modulus_GPa": 15.6, "bulk_modulus_bounds_GPa": [15.6, 15.7], "shear_modulus_bounds_GPa": [7.3, 10.1], "universal_anisotropy_index": 1.9, "bulk_over_shear_modulus": 1.8, "young_moduli_along_x_y_z_GPa": [30.0, 30.2, 36.6], "linear_compressibilities_along_x_y_z_per_TPa": [25.0, 19.3, 19.8], "longitudinal_sound_speed_km_per_s": 3.64, "transverse_sound_speed_km_per_s": 2.06, "mean_sound_speed_km_per_s": 2.29, "debye_temperature_K": 290, "minimum_lattice_thermal_conductivity_W_per_m_K": 0.78}, "ground_state": {"method": "r²SCAN", "program": "dft", "energy_above_hull_meV_per_atom": 0, "magnetic_order": "none"}, "notes_on_the_results": {"notes": ["The crystal is so anisotropic that its polycrystal's shear modulus, and what follows from that, is only a rough guide."]}, "run_times": {"this_property": ["r²SCAN relaxation in a fixed cell for the elastic constants, 6 runs (12 atoms, 108 k-points): from 7 s (4 steps) to 9 s (5 steps) on 16 vCPUs (AMD EPYC), summing to 48 s.", "r²SCAN relaxation in a fixed cell for the elastic constants (12 atoms, 108 k-points, 2 steps): 11 s on 4 vCPUs (AMD EPYC).", "Together these used 14 vCPU-minutes."]}}